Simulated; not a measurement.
{"formula": "Sr2V2OF10", "space_group": "Cmce", "property": "electric field gradients and quadrupole couplings", "method": {"name": "r²SCAN+U (U = 1 eV on V)", "program": "dft", "known_error": "In our tests on 74 crystals, none a known magnet or with a U, 83 quadrupole couplings lay typically 10% from the measured ones, but small ones can be far off, and in four salts with nearly degenerate d orbitals Fe's Mössbauer splittings were mostly 1.6 to 3 times too large."}, "notes": ["The gradients are for atoms at rest. Vzz is the tensor's principal value of largest size. A coupling is the size of eQVzz/h, for the isotope's tabulated quadrupole moment Q (Stone, IAEA, INDC(NDS)-0833, 2021). A site's number counts its element's sites in the structure's order.", "The gradients are those of the magnetic state, whose order, uneven filling of the orbitals or slight distortion can give a site a gradient or an asymmetry that the structure's symmetry forbids. Where it makes a site's atoms differ, the largest is given. An NQR line leaves out the hyperfine field of that order, which would split it.", "The remaining notes are on the crystal's structure and ground state.", "r²SCAN+U can choose the wrong magnetic order, or give one to a crystal that really has none.", "A U can give moments to a compound with one d electron that really has none, as it does the metal SrVO₃, and VO₂, whose ions really pair."], "caution": "Some of these results are doubtful; see the notes after them.", "structure": {"cell": {"a": 7.734, "b": 19.839, "c": 10.673}, "sites": [["Sr", "8e", 0.25, 0.217, 0.25], ["Sr", "8f", 0, 0.1187, 0.5423], ["V", "8e", 0.25, 0.0308, 0.25], ["V", "8f", 0, 0.1714, 0.9315], ["O", "8f", 0, 0.0936, 0.9472], ["F", "8f", 0, 0.0331, 0.2061], ["F", "8f", 0, 0.1799, 0.7532], ["F", "8f", 0, 0.1997, 0.1021], ["F", "8f", 0, 0.2173, 0.3933], ["F", "16g", 0.1929, 0.0324, 0.6313], ["F", "16g", 0.2031, 0.1033, 0.3624], ["F", "16g", 0.2376, 0.19, 0.9208]], "relaxed_in": "r²SCAN+U (U = 1 eV on V)", "starting_structure": "a calculated one from the Materials Project"}, "values": {"sites": {"Sr1": {"Vzz_1e21_V_per_m2": -4.53, "asymmetry": 0.21, "isotope": "87Sr", "quadrupole_coupling_size_MHz": 33.4, "highest_NQR_line_MHz": 5.55}, "Sr2": {"Vzz_1e21_V_per_m2": 4.67, "asymmetry": 0.13, "isotope": "87Sr", "quadrupole_coupling_size_MHz": 34.4, "highest_NQR_line_MHz": 5.73}, "V1": {"Vzz_1e21_V_per_m2": 5.54, "asymmetry": 0.3, "Vzz_axis": "along b", "isotope": "51V", "quadrupole_coupling_size_MHz": 6.97, "highest_NQR_line_MHz": 1.48}, "V2": {"Vzz_1e21_V_per_m2": -2.54, "asymmetry": 0.93, "Vzz_axis": "towards a neighbouring O", "isotope": "51V", "quadrupole_coupling_size_MHz": 3.19, "highest_NQR_line_MHz": 0.621}, "O": {"Vzz_1e21_V_per_m2": -3.3, "asymmetry": 0.13, "isotope": "17O", "quadrupole_coupling_size_MHz": 2.04, "highest_NQR_line_MHz": 0.611}, "F1": {"Vzz_1e21_V_per_m2": 11.8, "asymmetry": 0.29}, "F2": {"Vzz_1e21_V_per_m2": 7.24, "asymmetry": 0.01}, "F3": {"Vzz_1e21_V_per_m2": 7.76, "asymmetry": 0.44}, "F4": {"Vzz_1e21_V_per_m2": 2.1, "asymmetry": 0.55}, "F5": {"Vzz_1e21_V_per_m2": 7.4, "asymmetry": 0.65}, "F6": {"Vzz_1e21_V_per_m2": 6.22, "asymmetry": 0.65}, "F7": {"Vzz_1e21_V_per_m2": 7.02, "asymmetry": 0.32}}}, "ground_state": {"method": "r²SCAN+U", "program": "dft", "energy_above_hull_meV_per_atom": 8, "magnetic_order": "ferromagnetic", "kind_of_order_is_decided_in_this_method": false}, "notes_on_the_results": {"notes": ["By Löwdin's projections, V1's d orbitals hold 2.97 electrons, and dxy + dx²−y² − (dxz + dyz)/2 − dz² is +0.49, with z along the axis of Vzz; V2's d orbitals hold 3.11 electrons, and dxy + dx²−y² − (dxz + dyz)/2 − dz² is −0.27, with z along the axis of Vzz. These counts move charge from anions to cations, so they compare only between sites with like neighbours, and to about 0.03 electron. A positive imbalance makes Vzz more positive, but uneven p orbitals, which aren't counted, often outweigh it.", "At Sr1, Sr2, O, F1, F2, F3, F4, F5, F6 and F7, a coarser mesh of k-points may change the gradient by up to a quarter, or by 0.04 × 10²¹ V/m² where it is small.", "Where the asymmetry is near 1, Vzz's sign and axis say little.", "The remaining notes are on the crystal's structure and ground state.", "The magnetic order is undecided, since the lowest states are too close to rank with confidence.", "The electrons with a U may settle in several states, and this is the lowest that a search found in this cell.", "The ground state's Fermi level lies about 0.8 eV above a gap of about 2.3 eV, with 8 electrons between them for every 60 atoms, and about 0.2 eV below a gap of about 1.0 eV, with 4 holes between them for every 60 atoms.", "The crystal comes out as a metal with its U, which suits insulators: a U favours moments, and an order of charges or orbitals that would open a gap can be missed."]}, "run_times": {"this_property": ["r²SCAN+U single point with electric field gradients, 2 runs (60 atoms, spin-polarised): 3.2 min (80 k-points) and 5.7 min (120 k-points) on 16 vCPUs (AMD EPYC).", "r²SCAN+U single point (60 atoms, 144 k-points, spin-polarised): 10 min on 16 vCPUs (AMD EPYC).", "Together these used 5.1 vCPU-hours."]}}